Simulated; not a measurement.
{"formula": "C24H26Cl2CoN4O16", "space_group": "P-1", "property": "electric field gradients and quadrupole couplings", "method": {"name": "r²SCAN+rVV10", "program": "dft", "known_error": "In our tests on 74 crystals, none a known magnet or with a U, 83 quadrupole couplings lay typically 10% from the measured ones, but small ones can be far off, and in four salts with nearly degenerate d orbitals Fe's Mössbauer splittings were mostly 1.6 to 3 times too large."}, "notes": ["The gradients are for atoms at rest. Vzz is the tensor's principal value of largest size. A coupling is the size of eQVzz/h, for the isotope's tabulated quadrupole moment Q (Stone, IAEA, INDC(NDS)-0833, 2021). A site's number counts its element's sites in the structure's order.", "The gradients are those of the magnetic state, whose order, uneven filling of the orbitals or slight distortion can give a site a gradient or an asymmetry that the structure's symmetry forbids. Where it makes a site's atoms differ, the largest is given. An NQR line leaves out the hyperfine field of that order, which would split it.", "Our tests had no ²H, and no ¹⁴N in a molecule. Where water or a CH₃, NH₃ or NH₄ group turns, a measured coupling is an average, and can be far smaller.", "The remaining notes are on the crystal's structure and ground state.", "Without a U, the gap in r²SCAN+rVV10 of a compound with moments on an open d shell can be several times too narrow.", "r²SCAN+rVV10 can choose the wrong magnetic order, or give one to a crystal that really has none."], "caution": "Some of these results are doubtful; see the notes after them.", "values": {"sites": {"N1": {"Vzz_1e21_V_per_m2": 4.54, "asymmetry": 0.39, "isotope": "14N", "quadrupole_coupling_size_MHz": 2.25, "highest_NQR_line_MHz": 1.9}, "N2": {"Vzz_1e21_V_per_m2": 5.68, "asymmetry": 0.57, "isotope": "14N", "quadrupole_coupling_size_MHz": 2.81, "highest_NQR_line_MHz": 2.5}, "H1": {"Vzz_1e21_V_per_m2": 2.87, "asymmetry": 0.05, "isotope": "2H", "quadrupole_coupling_size_MHz": 0.199, "highest_NQR_line_MHz": 0.151}, "H2": {"Vzz_1e21_V_per_m2": 2.73, "asymmetry": 0.12, "isotope": "2H", "quadrupole_coupling_size_MHz": 0.189, "highest_NQR_line_MHz": 0.147}, "H3": {"Vzz_1e21_V_per_m2": 2.84, "asymmetry": 0.07, "isotope": "2H", "quadrupole_coupling_size_MHz": 0.196, "highest_NQR_line_MHz": 0.15}, "H4": {"Vzz_1e21_V_per_m2": 2.96, "asymmetry": 0.18, "isotope": "2H", "quadrupole_coupling_size_MHz": 0.204, "highest_NQR_line_MHz": 0.163}, "H5": {"Vzz_1e21_V_per_m2": 2.85, "asymmetry": 0.09, "isotope": "2H", "quadrupole_coupling_size_MHz": 0.197, "highest_NQR_line_MHz": 0.152}, "H6": {"Vzz_1e21_V_per_m2": 2.65, "asymmetry": 0.04, "isotope": "2H", "quadrupole_coupling_size_MHz": 0.183, "highest_NQR_line_MHz": 0.139}, "H7": {"Vzz_1e21_V_per_m2": 2.85, "asymmetry": 0.08, "isotope": "2H", "quadrupole_coupling_size_MHz": 0.197, "highest_NQR_line_MHz": 0.152}, "H8": {"Vzz_1e21_V_per_m2": 3.57, "asymmetry": 0.14, "isotope": "2H", "quadrupole_coupling_size_MHz": 0.246, "highest_NQR_line_MHz": 0.194}, "H9": {"Vzz_1e21_V_per_m2": 2.77, "asymmetry": 0.05, "isotope": "2H", "quadrupole_coupling_size_MHz": 0.191, "highest_NQR_line_MHz": 0.146}, "H10": {"Vzz_1e21_V_per_m2": 3.65, "asymmetry": 0.14, "isotope": "2H", "quadrupole_coupling_size_MHz": 0.252, "highest_NQR_line_MHz": 0.198}, "H11": {"Vzz_1e21_V_per_m2": 2.77, "asymmetry": 0.05, "isotope": "2H", "quadrupole_coupling_size_MHz": 0.191, "highest_NQR_line_MHz": 0.146}, "H12": {"Vzz_1e21_V_per_m2": 2.83, "asymmetry": 0.05, "isotope": "2H", "quadrupole_coupling_size_MHz": 0.195, "highest_NQR_line_MHz": 0.149}, "H13": {"Vzz_1e21_V_per_m2": 2.84, "asymmetry": 0.05, "isotope": "2H", "quadrupole_coupling_size_MHz": 0.196, "highest_NQR_line_MHz": 0.149}, "Co": {"Vzz_1e21_V_per_m2": -12.6, "asymmetry": 0.2, "isotope": "59Co", "quadrupole_coupling_size_MHz": 128, "highest_NQR_line_MHz": 27.4}, "C1": {"Vzz_1e21_V_per_m2": 3.31, "asymmetry": 0.16}, "C2": {"Vzz_1e21_V_per_m2": -2.23, "asymmetry": 0.71}, "C3": {"Vzz_1e21_V_per_m2": -2.71, "asymmetry": 0.01}, "C4": {"Vzz_1e21_V_per_m2": -3.02, "asymmetry": 0.03}, "C5": {"Vzz_1e21_V_per_m2": 2.25, "asymmetry": 0.2}, "C6": {"Vzz_1e21_V_per_m2": -2.87, "asymmetry": 0.21}, "C7": {"Vzz_1e21_V_per_m2": 2.26, "asymmetry": 0.42}, "C8": {"Vzz_1e21_V_per_m2": 2.7, "asymmetry": 0.52}, "C9": {"Vzz_1e21_V_per_m2": -3.11, "asymmetry": 0.36}, "C10": {"Vzz_1e21_V_per_m2": 1.46, "asymmetry": 0.38}, "C11": {"Vzz_1e21_V_per_m2": 3.72, "asymmetry": 0.2}, "C12": {"Vzz_1e21_V_per_m2": 2.92, "asymmetry": 0.4}, "O1": {"Vzz_1e21_V_per_m2": 26.4, "asymmetry": 0.25, "isotope": "17O", "quadrupole_coupling_size_MHz": 16.3, "highest_NQR_line_MHz": 4.83}, "O2": {"Vzz_1e21_V_per_m2": 25.3, "asymmetry": 0.32, "isotope": "17O", "quadrupole_coupling_size_MHz": 15.7, "highest_NQR_line_MHz": 4.6}, "O3": {"Vzz_1e21_V_per_m2": 19.4, "asymmetry": 0.03, "isotope": "17O", "quadrupole_coupling_size_MHz": 12.0, "highest_NQR_line_MHz": 3.6}, "O4": {"Vzz_1e21_V_per_m2": 14.4, "asymmetry": 0.65, "isotope": "17O", "quadrupole_coupling_size_MHz": 8.9, "highest_NQR_line_MHz": 2.5}, "O5": {"Vzz_1e21_V_per_m2": -15.5, "asymmetry": 0.59, "isotope": "17O", "quadrupole_coupling_size_MHz": 9.57, "highest_NQR_line_MHz": 2.71}, "O6": {"Vzz_1e21_V_per_m2": 19.3, "asymmetry": 0.02, "isotope": "17O", "quadrupole_coupling_size_MHz": 11.9, "highest_NQR_line_MHz": 3.58}, "O7": {"Vzz_1e21_V_per_m2": 20.0, "asymmetry": 0.07, "isotope": "17O", "quadrupole_coupling_size_MHz": 12.4, "highest_NQR_line_MHz": 3.7}, "O8": {"Vzz_1e21_V_per_m2": 19.9, "asymmetry": 0.06, "isotope": "17O", "quadrupole_coupling_size_MHz": 12.3, "highest_NQR_line_MHz": 3.69}, "Cl": {"Vzz_1e21_V_per_m2": 1.03, "asymmetry": 0.89, "Vzz_axis": "at 82° to its shortest bond (to O)", "isotope": "35Cl", "quadrupole_coupling_size_MHz": 2.03, "highest_NQR_line_MHz": 1.14}}}, "structure": {"cell": {"a": 8.527, "b": 8.547, "c": 10.936, "alpha": 84.38, "beta": 84.36, "gamma": 61.09}, "sites": [["N", "2i", 0.064, 0.3232, 0.9827], ["N", "2i", 0.0914, 0.9729, 0.2645], ["H", "2i", 0.0836, 0.5629, 0.6535], ["H", "2i", 0.1439, 0.6659, 0.897], ["H", "2i", 0.1744, 0.295, 0.4768], ["H", "2i", 0.1848, 0.0194, 0.7392], ["H", "2i", 0.2139, 0.0985, 0.1596], ["H", "2i", 0.2722, 0.2593, 0.7678], ["H", "2i", 0.3444, 0.6219, 0.6062], ["H", "2i", 0.3151, 0.6905, 0.0704], ["H", "2i", 0.3696, 0.3915, 0.8056], ["H", "2i", 0.3647, 0.7981, 0.9635], ["H", "2i", 0.4077, 0.1907, 0.8935], ["H", "2i", 0.4827, 0.7782, 0.478], ["H", "2i", 0.4659, 0.9905, 0.2995], ["Co", "1a", 0, 0, 0], ["C", "2i", 0.0876, 0.6473, 0.5739], ["C", "2i", 0.0852, 0.8664, 0.3667], ["C", "2i", 0.0828, 0.5885, 0.9417], ["C", "2i", 0.0642, 0.1638, 0.603], ["C", "2i", 0.0594, 0.2736, 0.5002], ["C", "2i", 0.1505, 0.4103, 0.9238], ["C", "2i", 0.2316, 0.6783, 0.5481], ["C", "2i", 0.2327, 0.7899, 0.4444], ["C", "2i", 0.2231, 0.0151, 0.2422], ["C", "2i", 0.3095, 0.3086, 0.8424], ["C", "2i", 0.3725, 0.8337, 0.4178], ["C", "2i", 0.3644, 0.9491, 0.3196], ["O", "2i", 0.0411, 0.9625, 0.8137], ["O", "2i", 0.1276, 0.154, 0.9645], ["O", "2i", 0.1717, 0.4728, 0.2165], ["O", "2i", 0.2116, 0.0856, 0.668], ["O", "2i", 0.265, 0.7986, 0.0158], ["O", "2i", 0.4263, 0.3045, 0.3342], ["O", "2i", 0.4328, 0.2335, 0.1291], ["O", "2i", 0.4354, 0.5001, 0.1687], ["Cl", "2i", 0.3649, 0.3781, 0.2137]], "relaxed_in": "r²SCAN+rVV10", "starting_structure": "a measured one from the Crystallography Open Database"}, "ground_state": {"method": "r²SCAN+rVV10", "program": "dft", "energy_above_hull_meV_per_atom": 508, "magnetic_order": "ferromagnetic", "kind_of_order_is_decided_in_this_method": false}, "notes_on_the_results": {"notes": ["By Löwdin's projections, Cl's p orbital along the axis of Vzz holds 1.01 electrons, and the two across it 1.00 each on average. These counts move charge from anions to cations, so they compare only between sites with like neighbours, and to about 0.03 electron. In our tests an imbalance of under 0.2 electron followed the gradient poorly.", "Where the asymmetry is near 1, Vzz's sign and axis say little.", "The remaining notes are on the crystal's structure and ground state.", "The crystal's relaxation moved far from the starting structure.", "Its volume ends 6% smaller than in the measured structure from which it began. The calculation leaves out thermal and zero-point expansion.", "The magnetic order is undecided, since the lowest states are too close to rank with confidence. The spins lie 8.5 Å or more apart and hardly couple, so they would be paramagnetic at all but the lowest temperatures."]}, "run_times": {"this_property": ["r²SCAN+rVV10 single point with electric field gradients (73 atoms, 80 k-points, spin-polarised): 5.2 min on 16 vCPUs (AMD EPYC).", "r²SCAN+rVV10 single point (73 atoms, 80 k-points, spin-polarised): 5.5 min on 16 vCPUs (AMD EPYC).", "Together these used 2.9 vCPU-hours."]}}